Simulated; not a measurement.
{"formula": "NaTiO2", "space_group": "C2/m", "property": "magnetic ordering temperature, exchange couplings and magnons", "method": {"name": "r²SCAN+U (U = 1.4 eV on Ti) fit to collinear orders' energies, with a classical Monte Carlo", "program": "The DFT code and UppASD 6.0.2", "known_error": "On oxides and fluorides with a U it was mostly too low, and came within a quarter of the measured ordering temperature for 7 of 9 in our first test but only 1 of 11 in a second, where it gave 0.1 to 2 times the measured one, and it was far too high for a ferromagnetic iodide."}, "notes": ["These values belong to the calculated collinear order, which may well not be the real one, and another order would have others.", "The couplings are from the energies of collinear orders, with the relaxed crystal held. 15 runs were made, in cells of up to 32 atoms. The k-meshes have 30 to 60 points.", "The Curie–Weiss temperature is much rougher than an ordering temperature, and can have the wrong sign where couplings compete.", "A coupling's neighbours are the number of such pairs that an atom of its first site has, on average.", "With the same couplings, quantum spins S would have mean-field and Curie–Weiss temperatures (S + 1)/S times as large as these classical ones.", "With a U the couplings and magnons may still be too strong. Classical spins order too low, which can hide that in the temperature.", "The remaining notes are on the crystal's structure and ground state.", "r²SCAN+U can choose the wrong magnetic order, or give one to a crystal that really has none.", "A U can give moments to a compound with one d electron that really has none, as it does the metal SrVO₃, and VO₂, whose ions really pair.", "With a U, an order of the d orbitals can distort a crystal far more than it really does."], "caution": "Some of these results are doubtful; see the notes after them.", "structure": {"cell": {"a": 5.327, "b": 3.124, "c": 5.58, "beta": 107.94}, "sites": [["Na", "2a", 0, 0, 0], ["Ti", "2d", 0, 0.5, 0.5], ["O", "4i", 0.2399, 0, 0.7001]], "relaxed_in": "r²SCAN+U (U = 1.4 eV on Ti)", "starting_structure": "a calculated one from the Materials Project"}, "values": {"neel_temperature_K": 35, "mean_field_temperature_K": 70, "curie_weiss_temperature_K": -64, "model_keeps_the_order": null, "magnon_bandwidth_meV": null, "mean_spins_with_what_they_induce_μB": {"Ti": 1.0}, "chief_couplings": [{"pair": "Ti–Ti", "distance_Å": 3.09, "neighbours": 4, "spins": "opposed", "J_meV": -4.28}, {"pair": "Ti–Ti", "distance_Å": 3.12, "neighbours": 2, "spins": "parallel", "J_meV": 0.66}, {"pair": "Ti–Ti", "distance_Å": 5.33, "neighbours": 2, "spins": "parallel", "J_meV": -1.01}, {"pair": "Ti–Ti", "distance_Å": 5.58, "neighbours": 2, "spins": "half opposed", "J_meV": -0.06}, {"pair": "Ti–Ti", "distance_Å": 5.61, "neighbours": 4, "spins": "half opposed", "J_meV": -0.08}, {"pair": "Ti–Ti", "distance_Å": 6.18, "neighbours": 4, "spins": "parallel", "J_meV": 0.42}, {"pair": "Ti–Ti", "distance_Å": 6.39, "neighbours": 4, "spins": "half opposed", "J_meV": -0.03}]}, "ground_state": {"method": "r²SCAN+U", "program": "dft", "energy_above_hull_meV_per_atom": 0, "magnetic_order": "antiferromagnetic"}, "notes_on_the_results": {"notes": ["They are fitted to E = −Σ J e·e over pairs of unit vectors, so a positive J favours parallel spins. There are 7 couplings, out to 6.4 Å, which take in those of longer bonds. The fit has no separate term for 2 bonds within that reach. The fit misses the energies by 0.06 meV per spin, where those energies span 17 meV per spin.", "All of one atom's couplings add up to: Ti +18.1 meV. In such a sum each counts as positive where it favours this order. In the model, parallel spins lie 17 meV per spin above this order, with the structure held.", "Cooled in UppASD, the model ends in another collinear order, 0.04 meV per spin below this order. That gain is 0.4% of the cooled state's energy. In that state the Ti–Ti pairs at 5.58 Å that are opposed in this order have a mean cosine of +1.00, and the Ti–Ti pairs at 5.61 Å that are parallel in this order have a mean cosine of −1.00. The gain is under twice what the fit misses its own energies by, so it doesn't show which state is really lower.", "In a classical Monte Carlo (UppASD) the cooled state orders at 35 K, against 70 K in mean field. That state isn't the collinear order that was calculated, but is nearly level with it and has no net moment either, so its temperatures are taken for the crystal's. In one direction its order has next to no stiffness, since its layers or chains are hardly coupled or since couplings cancel, and a lone layer or chain of such spins never quite orders. So the Monte Carlo's figure is only an estimate: the temperature at which the order spreads across the finite sample that was simulated, or across one of its layers. Whether and where the real crystal orders would depend on its anisotropy and on quantum fluctuations, which are left out.", "The remaining notes are on the crystal's structure and ground state.", "The crystal's structure is within 0.1 Å of space group R-3m.", "The crystal's relaxation began in space group R-3m with 4 atoms in the primitive cell, and didn't keep that symmetry."]}, "run_times": {"this_property": ["r²SCAN+U single point, 3 runs (16 atoms, 60 k-points, spin-polarised): 10 to 23 s each on 4 vCPUs (AMD EPYC), summing to 48 s.", "r²SCAN+U single point, 12 runs (32 atoms, spin-polarised): from 8 s (40 k-points) to 18 s (32 k-points) on 16 vCPUs (AMD EPYC), summing to 2.6 min.", "UppASD, classical Heisenberg Monte Carlo temperature scan with the model's ground state (4 spins and 44 couplings per cell, supercells of some thousands of spins): 77 s on 16 vCPUs (AMD EPYC).", "Together these used 66 vCPU-minutes."]}}